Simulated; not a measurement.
{"formula": "Ti3NbIn2", "space_group": "Cmmm", "property": "optical response and colour of a metal", "method": {"name": "r²SCAN", "program": "dft", "known_error": "In our tests on 21 metals, its reflectance near 633 nm missed the measured one by 4 percentage points in the median, but by 19 to 28 in copper, TiN and AuAl₂, and in an earlier test by 38 in VN."}, "notes": ["The spectrum is that of independent particles, without local fields or spin–orbit coupling. The free electrons' damping isn't calculated, but taken as 0.1 eV. The transitions between bands are smeared by 0.1 eV, and their lifetimes, which would smooth peaks and dips, are left out.", "A reflectance is a flat surface's at normal incidence, and the colour is that of its mirror reflection in daylight. They and ε are means over polarisations. The film is free-standing and has that mean ε, and the sunlight is AM1.5G. The sphere is far smaller than the wavelength, and a value for a range is a mean over photon energy.", "The lowest plasmon is taken as the first energy at which ε₁ rises through zero with an ε₂ under 2, or under 5 if that zero is sharp. The strongest peak of energy loss can lie far higher. Over 8 eV ε₁ often grazes zero, so the plasmon can be many eV wide, and another zero could have counted. Its energy hasn't been tested against measurement."], "values": {"unscreened_plasma_energy_of_free_electrons_eV": 1.96, "least_unscreened_plasma_energy_over_polarisations_eV": 1.78, "polarisation_of_plasmon_and_onset": "along a", "lowest_plasmon_eV": 14.72, "interband_onset_eV": null, "reflectance_percent": {"450 nm": 51, "550 nm": 55, "633 nm": 57, "650 nm": 58}, "permittivity_at_633_nm": {"ε1": 0.54, "ε2": 26}, "interband_ε2": {"0.5 eV": 54, "0.75 eV": 45, "1 eV": 33, "1.25 eV": 36, "1.5 eV": 34, "2 eV": 25, "3 eV": 16, "5 eV": 12}, "colour_CIELAB": {"L*": 79, "a*": 2, "b*": 4, "C*": 4}, "sunlight_absorbed_by_an_opaque_piece_percent": 43, "daylight_through_a_10_nm_film_percent": 21, "width_of_hyperbolic_range_eV": 0.0, "absorption_of_a_small_sphere_in_water_um2_per_um3": {"400 to 700 nm": 13, "700 to 1350 nm": 3.7}, "mean_interband_ε2_from_800_to_2500_nm": 39}, "structure": {"cell": {"a": 4.775, "b": 14.193, "c": 6.52}, "sites": [["Ti", "4k", 0, 0, 0.2409], ["Ti", "8n", 0, 0.3261, 0.2298], ["Nb", "4i", 0, 0.1626, 0], ["In", "2b", 0.5, 0, 0], ["In", "2c", 0.5, 0, 0.5], ["In", "4j", 0, 0.164, 0.5]], "relaxed_in": "r²SCAN", "starting_structure": "a calculated one from the Alexandria database"}, "ground_state": {"method": "r²SCAN", "program": "dft", "energy_above_hull_meV_per_atom": 0, "magnetic_order": "none"}, "notes_on_the_results": {"notes": ["The free electrons' plasma energy is 1.96 eV (2.2 along a, 1.8 along b and 1.9 along c). The plasmon is given for light polarised along a, where the crystal conducts best. That polarisation's ε₁ first rises through zero at 0.24 eV, but with an ε₂ of 92 that is too damped to count as a plasmon. The lowest zero that is sharp, or has little loss, is the plasmon at 14.72 eV.", "For light polarised along a, the ε₂ of the transitions between bands is already over 1 at 0.3 eV, the lowest energy that is looked at, so no onset is given. A clear window, in which it stays under 1 just above the plasmon, is looked for only where the plasmon lies under 5 eV.", "At 633 nm, by axis, ε is 2.8 + 25i along a, −0.76 + 26i along b and −0.41 + 27i along c. Depending on the polarisation, it reflects 55% along a, 58% along b and 59% along c, a contrast of 3 points by the unrounded values.", "The absorption of a small sphere of it in water has no strong, clear peak between 0.5 and 5 eV, but rises to 45 μm² per μm³ by 5 eV. The sphere's plasmon needs ε₁ near −3.5 and a small ε₂.", "From 2.28 eV to 3.25 eV, ε₁ is negative for one polarisation and positive for another, and that is the widest of several such stretches. But to count as hyperbolic it has to be larger in size than ε₂ in both, and no such range is 0.05 eV wide. Within that stretch it comes nearest at 2.68 eV, where ε is 0.28 + 16i along a, −1.8 + 18i along b and 4.1 + 19i along c."]}, "run_times": {"this_property": ["r²SCAN single point with independent-particle optics (12 atoms, 270 k-points, 105 empty bands, k·p interpolation between the k-points): 70 min on 4 vCPUs (AMD EPYC)."]}}